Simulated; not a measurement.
{"material": "3 layers of α-In₂Se₃ (fourfold side down), stacked as AbBcA BaAcB AbBcA", "series": ["3 layers of α-In₂Se₃: the stacking changes"], "method": "Plane-wave PAW DFT in VASP, with static nuclei and a dipole correction, for a free-standing stack. It's relaxed in r²SCAN+rVV10 at 380 eV and 9×9 k-points, and again in each of rev-vdW-DF2, optB86b-vdW and LDA, on that method's own lattice. The lattice is the lone layer's. HSE06-D3(BJ) gives single points on the r²SCAN+rVV10 structures, at 350 eV and 6×6 k-points. Levels are generalised Kohn–Sham ones, on the mesh and the lines of symmetry, or for HSE06 on its mesh and at the main method's edges and valleys. Spin–orbit coupling is left out unless it's named, and starts with spin were tried in r²SCAN+rVV10. Each layer's type of structure is assumed, and it may never have been made in that form. The stacking is chosen, and keeps its threefold symmetry. It needn't be the lowest. Where a gap is closed, or so small that the smearing lets charge cross it, those k-points are too few. So unless a doubt says otherwise, the levels there, and any step and moved electrons, are from single points with 30×30 k-points and a smearing of 0.01 eV. So is the binding energy, while the structures keep the usual settings. The FFT grids are set by hand, so that compared runs share them, and VASP warns wherever one is under its accurate size.", "definitions": "A stacking's letters are its planes' sites from the bottom, with capitals for the anions and a space between layers. Two layers are parallel if the sites run the same way from the first plane of each to its second. The binding energy is against the layers alone on the same lattice, per area of one interface, and a spacing is between the facing planes of atoms. The potential's step is the electrostatic potential in the vacuum above less that below, and so is positive where the dipole points up. An electron's vacuum level is that much higher below than above. The polarisation is the dipole per area, which is ε₀ times the step. The moved electrons are those that cross the middle of a gap as the layers are put together.", "known_errors": ["Against measurements, r²SCAN+rVV10's mean absolute error, as a share of their mean, is 16% for the steps of BN's and four dichalcogenides' parallel stacks of 2 to 6 layers (chiefly Wang et al., arXiv:2108.07659, and Cao et al., arXiv:2407.20303; 14 values, mostly too low; 18% in changes between like cases, with 13 of 16 the right way; mark met); 0.3% for hexagonal layers' lattice constants, against their bulk crystals' (11 values, mostly too high; 2.2% in changes between like cases, with 53 of 53 the right way; mark met); 1.6% for the distances between layers' middles, against their bulk crystals' (13 values, mostly too high; 3.4% in changes between like cases, with 67 of 67 the right way; mark met). The marks are our own, and were set beforehand.", "r²SCAN+rVV10's steps are 10% off measured ones in bilayers and 20% in thicker stacks, for BN and dichalcogenides. It puts MoS₂'s above those of WS₂, MoSe₂ and WSe₂, where the one study of all four puts it lowest.", "The LDA has no long-range dispersion. Its binding energies in an early sample of bilayers differ from r²SCAN+rVV10's by 34% (144 cases, mostly below, and 50% at worst).", "Band edges and gaps weren't checked against measurements. These methods' gaps, HSE06's included, are usually under a free layer's quasiparticle gap."], "doubts": ["Some of these results are doubtful; see the notes after them."], "layers": [{"layer": "α-In₂Se₃ (fourfold side down)", "structure": "of α-In₂Se₃'s type", "r²SCAN+rVV10": {"own_lattice_constant_A": 4.028, "strain_percent": 0.0, "size_of_its_own_step_V": 1.364}}], "each_layer_against_the_one_below": ["antiparallel", "antiparallel"], "lattice_constant_A": {"r²SCAN+rVV10": 4.028, "rev-vdW-DF2": 4.057, "optB86b-vdW": 4.047, "LDA": 3.982}, "binding_energy_meV_per_A2": {"r²SCAN+rVV10": 16.52, "LDA": 12.04}, "spacings_from_the_bottom_A": {"r²SCAN+rVV10": [3.1, 3.1], "rev-vdW-DF2": [2.983, 2.983], "optB86b-vdW": [2.985, 2.984], "LDA": [2.85, 2.851]}, "potential's_step_mV": {"r²SCAN+rVV10": -2755.3, "rev-vdW-DF2": -2161.9, "optB86b-vdW": -2180.6, "LDA": -2390.7}, "methods_agree_on_its_sign": "yes", "polarisation_pC_per_m": {"r²SCAN+rVV10": -24.396, "rev-vdW-DF2": -19.142, "optB86b-vdW": -19.307, "LDA": -21.168}, "rise_of_the_mean_potential_at_the_atoms_from_each_layer_to_the_next_mV": {"r²SCAN+rVV10": [-767.6, -734.1], "rev-vdW-DF2": [-581.4, -524.5], "rev-vdW-DF2 with spin–orbit coupling": [-575.1, -516.6], "optB86b-vdW": [-586.7, -529.9], "LDA": [-651.5, -605.3]}, "electrons_moved_up_across_each_gap_1e12_per_cm2": {"r²SCAN+rVV10": [-13.62, -14.53]}, "note_on_the_edges": "In r²SCAN+rVV10, rev-vdW-DF2, rev-vdW-DF2 with spin–orbit coupling, optB86b-vdW and LDA the filled and empty bands cross or nearly touch, so there is little or no gap.", "r²SCAN+rVV10_structure": {"cell_A": [[3.4881, -2.0138, 0.0], [3.4881, 2.0138, 0.0], [0.0, 0.0, 41.0]], "fractional_positions": {"Se": "0.0000 0.0000 0.1776; 0.3333 0.3333 0.2691; 0.0000 0.0000 0.3422; 0.3333 0.3333 0.4178; 0.0000 0.0000 0.5093; 0.3333 0.3333 0.5823; 0.0000 0.0000 0.6579; 0.3333 0.3333 0.7494; 0.0000 0.0000 0.8226", "In": "0.3333 0.3333 0.2078; 0.6667 0.6667 0.3100; 0.0000 0.0000 0.4479; 0.6667 0.6667 0.5500; 0.3333 0.3333 0.6880; 0.6667 0.6667 0.7904"}}, "notes_on_the_results": {"doubts": ["In r²SCAN+rVV10, rev-vdW-DF2, rev-vdW-DF2 with spin–orbit coupling, optB86b-vdW and LDA the gap of the stack is under 0.15 eV, or closed (bands that overlap can show as a negative gap, or as a small positive one). So small a gap is rough, since the k-mesh and the smearing can move it by a few hundredths of an eV or more.", "No result for HSE06: VASP's electrons didn't converge."]}, "run_times": ["r²SCAN+rVV10 relaxation in VASP, 3 runs (5 atoms): 115 to 306 s each on 8 vCPUs (AMD EPYC, Intel Xeon).", "r²SCAN+rVV10 relaxation in VASP, 2 runs (15 atoms): 737 to 2,430 s each on 16 vCPUs (AMD EPYC, Intel Xeon).", "r²SCAN+rVV10 single point and bands in VASP, 2 runs (15 atoms): 615 to 1,199 s each on 32 vCPUs (AMD EPYC).", "r²SCAN+rVV10 single points in VASP (5 atoms): 318 s on 32 vCPUs (Intel Xeon).", "rev-vdW-DF2 relaxation in VASP, 3 runs (5 to 15 atoms): 144 to 1,007 s each on 8 vCPUs (AMD EPYC).", "rev-vdW-DF2 single point and bands in VASP (15 atoms): 342 s on 16 vCPUs (AMD EPYC).", "rev-vdW-DF2 single point and bands with spin–orbit coupling in VASP, 2 runs (15 atoms): 1,781 to 4,761 s each on 32 vCPUs (AMD EPYC).", "rev-vdW-DF2 single point and bands in VASP (15 atoms): 1,070 s on 32 vCPUs (AMD EPYC).", "rev-vdW-DF2 single points in VASP (5 atoms): 93 s on 16 vCPUs (AMD EPYC).", "optB86b-vdW relaxation in VASP, 3 runs (5 to 15 atoms): 130 to 557 s each on 8 vCPUs (AMD EPYC, Intel Xeon).", "optB86b-vdW single point and bands in VASP (15 atoms): 313 s on 16 vCPUs (AMD EPYC).", "optB86b-vdW single point and bands in VASP (15 atoms): 1,073 s on 32 vCPUs (AMD EPYC).", "optB86b-vdW single points in VASP (5 atoms): 218 s on 16 vCPUs (Intel Xeon).", "LDA relaxation in VASP, 3 runs (5 to 15 atoms): 52 to 764 s each on 8 vCPUs (AMD EPYC).", "LDA single point and bands in VASP (15 atoms): 223 s on 16 vCPUs (Intel Xeon).", "LDA single point and bands in VASP (15 atoms): 577 s on 32 vCPUs (Intel Xeon).", "LDA single points in VASP (5 atoms): 195 s on 16 vCPUs (Intel Xeon).", "r²SCAN+rVV10 single points with spin in VASP (15 atoms): 4,229 s on 16 vCPUs (AMD EPYC).", "r²SCAN+rVV10 single points of the layers, together and alone, in VASP (15 atoms): 1,456 s on 32 vCPUs (Intel Xeon).", "hybrid's single point in VASP, with no result: 26,456 s on 32 vCPUs (AMD EPYC)."]}